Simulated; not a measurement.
{"step": "CH3CH2OH* + Br* → CH3CH2O* + HBr*", "face": "Mo(110)", "about": "Part of a network of reactions for the thermal atomic layer deposition of Mo on itself. The slab was cut from the crystal at rev-vdW-DF2's lattice (a = 3.149 Å), and is 6.7 Å thick, with its lowest 50% of atoms held. In rev-vdW-DF2's tests of this slab with Cl, CO and an adatom, a finer k-mesh than the energies' moved an energy of adsorption by up to 0.03 eV (1.5%), a wider cell (where the site was the same) by 0.02 eV (0.8%), and more held layers by 0.02 eV (0.9%), where the percentages are of those energies' mean size. ", "method": "Plane-wave PAW DFT in our DFT code. rev-vdW-DF2 made the structures and vibrations, from starts that learned potentials proposed, and r²SCAN+rVV10, optB88-vdW and RPBE are single points on those structures. optB88-vdW is close kin to rev-vdW-DF2, so their agreement shows little, and RPBE has no dispersion, so it binds large fragments too weakly. A star marks what is adsorbed. Each fragment is alone in its cell on a clean face, where a film that grows is crowded and rough. Energies are electronic, with no zero-point energy unless they say so. The slab is Mo64, with its lowest 32 atoms held, in a cell of 1.12 nm² by 25 Å, with a dipole correction. Its k-mesh is 2×2 shifted for structures and 3×3 for energies, which are extrapolated from a Gaussian smearing of 0.2 eV. Each energy had a search for lower electronic states. rev-vdW-DF2's also tested for a magnet, and the other methods have spin only where it found one. Wavenumbers are with the slab held still, so by the reduced mass the stretch of a bond to one of its atoms is too low, by up to about half where that atom is much the lighter. Reactants and products are each at their lowest found, and apart, from runs that aren't among those timed here. Atoms count as bonded within 1.22 times the sum of their covalent radii plus 0.1 Å, and hollows of different stacking aren't told apart.", "search": "The learned potential PET-MAD began 18 scans and 40 guesses with the bonds half made, and refined the lowest, which it also tried at 24 other places. Another learned potential climbed from 32 copies of the lowest tops. DFT tried 2 of the lowest paths, and a lower one may exist. Moves between sites and conformers are taken to be faster than the step. One calculator jumped between all these structures, which is the likely cause of any warning on its trajectory's energy.", "known_errors": ["Against 15 barriers of small molecules on Ru, Rh, Ir and NiAl, derived from measurements (three are those of functionals that match molecular beams, one of them RPBE), the mean absolute error was 0.41 eV (46% of the mean size) in rev-vdW-DF2, 0.50 (55%) in r²SCAN+rVV10, 0.35 (39%) in optB88-vdW and 0.16 (18%) in RPBE. On average rev-vdW-DF2 put the 7 from the gas 0.56 eV (77%) too low, the 5 splittings on the surface 0.29 eV (31%) too low and the 3 recombinations 0.28 eV (22%) too high. In rev-vdW-DF2, 29 differences between them of over 0.2 eV (0.87 on average) were 58% off, and 86% had the right sign. So rev-vdW-DF2 missed our pass mark (0.2 eV and 25%, with differences under 50% off and 85% right in sign). RPBE met it. Trends between faces are barely tested. No measured case had a halogen, a precursor or a large ligand, or was on Mo or a silicide.", "A random 162 steps were searched again on PET-MAD alone, about three times as hard and from another seed. In rev-vdW-DF2 its top was over 0.1 eV lower (about 14% of a typical barrier) in 24, and that much higher in 11. Only 10 of the lower ones were converged saddles that lead to the products, and those were at most 0.5 eV lower.", "As a test of the program alone, VASP made r²SCAN+rVV10 single points on the same structures for 1099 steps of smaller fragments without spin. Its barriers differed from our DFT code's by a mean 0.004 eV (0.6% of their mean size), and by at most 0.03."], "outcome": "The top is a saddle that was converged on DFT's forces, with a negative curvature along its mode. DFT relaxations from its two sides gave the structures before and after it. Those could stop at 0.05 eV/Å, so either may be a shelf and no true minimum.", "top_above_the_reactants_eV": {"rev-vdW-DF2": 1.29, "r²SCAN+rVV10": 1.42, "optB88-vdW": 1.27, "RPBE": 1.45, "range": "0.18 eV, 13% of their mean size (0.15 eV without RPBE)"}, "reaction_energy_eV": {"rev-vdW-DF2": 0.95, "r²SCAN+rVV10": 1.06, "optB88-vdW": 0.93, "RPBE": 1.08, "range": "0.15 eV, 15% of their mean size (0.13 eV without RPBE)", "signs": "agree"}, "rates": {"about": "By transition-state theory, at kT/h over the highest in free energy of the top and the two sides, with no tunnelling, diffusion or count of equivalent paths. Where two fragments meet, a constant is per site, and is to be multiplied by both coverages. The adsorbate's atoms vibrate harmonically on a rigid slab, with imaginary modes and those under 50 cm⁻¹ raised to that, which understates the entropy of what is loosely bound.", "°C": [200, 300, 400], "forward": {"rev-vdW-DF2_zero_point_change_to_the_top_eV": -0.17, "rev-vdW-DF2_prefactor_over_the_top_at_300_°C_per_s": "2.6e+12", "log10_rate_constant_per_s": {"rev-vdW-DF2": [0.4, 2.6, 4.1], "r²SCAN+rVV10": [-0.9, 1.4, 3.1], "optB88-vdW": [0.7, 2.8, 4.2], "RPBE": [-1.3, 1.1, 2.9], "range": [2.0, 1.7, 1.3], "range_without_RPBE": [1.6, 1.4, 1.1]}}, "backward": {"rev-vdW-DF2_zero_point_change_to_the_top_eV": -0.03, "rev-vdW-DF2_prefactor_over_the_top_at_300_°C_per_s": "1.6e+12", "log10_rate_constant_per_s": {"rev-vdW-DF2": [8.9, 9.5, 9.9], "r²SCAN+rVV10": [8.7, 9.3, 9.8], "optB88-vdW": [9.0, 9.5, 9.9], "RPBE": [8.5, 9.2, 9.6], "range": [0.5, 0.3, 0.3], "range_without_RPBE": [0.3, 0.2, 0.1]}}}, "in_rev-vdW-DF2": {"apart": {"CH3CH2OH*": "O to 2 Mo", "Br*": "Br to 3 Mo", "HBr*": "Br to 2 Mo", "CH3CH2O*": "O to 3 Mo"}, "along_the_path": {"before": {"eV_against_the_top_on_the_structures_mesh": -1.32, "parting_O8–H9_Å": 0.99, "forming_H9–Br10_Å": 3.12, "bonded": "O to 2 Mo; Br to 3 Mo"}, "top": {"eV_against_the_top_on_the_structures_mesh": 0.0, "parting_O8–H9_Å": 2.27, "forming_H9–Br10_Å": 1.5, "bonded": "O to 2 Mo; Br to 2 Mo"}, "after": {"eV_against_the_top_on_the_structures_mesh": 0.0, "parting_O8–H9_Å": 2.61, "forming_H9–Br10_Å": 1.5, "bonded": "O to 2 Mo; Br to 2 Mo"}}, "at_the_top": {"bonds_to_the_slab_Å": {"O8–Mo(s)": [2.15, 2.18], "Br10–Mo(s)": [2.7, 2.8]}, "own_bonds_Å": {"C1–C5": 1.51, "C5–O8": 1.44, "H9–Br10": 1.5}, "bader_charge_e": -0.7, "bader_charges_e": {"C1": 0.01, "C5": 0.48, "O8": -1.12, "Br10": -0.19}, "work_function_eV": {"clean": 4.84, "with_it": 4.0}, "d_band_centre_of_the_bonded_atoms_when_clean_eV": -0.21, "largest_move_of_a_slab_atom_Å": 0.13, "wavenumbers_cm-1": "94i 64 66 78 110 117 157 198 255 270 336 446 496 753 853 997 1062 1103 1252 1318 1348 1390 1423 1433 1965 2642 2912 2944 2978 3007", "structure_Å": "C1 0.00 0.00 3.64; H2 0.92 -0.16 3.04; H3 -0.10 -0.83 4.35; H4 0.10 0.93 4.22; C5 -1.21 0.05 2.73; H6 -2.14 0.23 3.29; H7 -1.32 -0.95 2.23; O8 -1.10 1.08 1.73; H9 0.25 2.52 2.86; Br10 0.56 3.91 2.39; Mo(s) 0.29 1.07 0.05; Mo(s) -2.48 1.25 0.10; Mo(s) -0.69 3.87 0.00; Mo(s) 2.12 3.70 0.07"}}, "run_times": ["a search for a fragment's poses with the learned potential PET-MAD (73 atoms): 307 s on 16 vCPUs (AMD EPYC).", "a search for a step's saddles with the learned potential PET-MAD (74 atoms): 638 s on 16 vCPUs (AMD EPYC).", "rev-vdW-DF2 search for a saddle and its ends in our DFT code, with the learned potential PET-MAD choosing the steps, 2 runs (74 atoms): 889 to 1,106 s each on 16 vCPUs (AMD EPYC).", "rev-vdW-DF2 relaxation of a slab in our DFT code (64 atoms): 29 s on 16 vCPUs (AMD EPYC).", "rev-vdW-DF2 single point on a slab in our DFT code, with a search for lower electronic states, 3 runs (64 to 74 atoms): 20 to 476 s each on 16 vCPUs (AMD EPYC).", "r²SCAN+rVV10 single point on a slab in our DFT code, with a search for lower electronic states, 2 runs (64 to 74 atoms): 160 to 166 s each on 16 vCPUs (AMD EPYC).", "optB88-vdW single point on a slab in our DFT code, with a search for lower electronic states, 2 runs (64 to 74 atoms): 41 to 82 s each on 16 vCPUs (AMD EPYC).", "RPBE single point on a slab in our DFT code, with a search for lower electronic states, 2 runs (64 to 74 atoms): 45 to 54 s each on 16 vCPUs (AMD EPYC).", "searches for saddles and their ends with a learned potential, and not DFT (74 atoms): 29 s on one shared H100.", "rev-vdW-DF2 force constants of an adsorbate by finite differences in our DFT code, 2 runs (74 atoms): 611 to 788 s each on 16 vCPUs (AMD EPYC)."]}